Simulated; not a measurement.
{"formula": "CaTiTeO6", "space_group": "P-31c", "property": "Seebeck coefficient against doping and temperature", "of": {"carriers": "electrons"}, "method": {"name": "Boltzmann equation at a constant relaxation time, on r²SCAN's bands with spin–orbit coupling", "program": "The DFT code and BoltzTraP2 26.3.1", "known_error": "In our only tests with gaps over 1 eV in r²SCAN, on three oxides and TiCoSb, whose gaps reach 2.2 eV, it fell short of all 14 measured coefficients, typically by a third. Our checks add no k-points between the lines that a note describes, so a value can occasionally be off by several times what they show, above all where many bands cross near an edge, as in a supercell."}, "notes": ["Each mass is that of one parabolic band with as many electrons and the same conductivity or Seebeck coefficient.", "While one sign of carrier conducts, the coefficient depends on how the relaxation time changes with energy, and not on its length. The second set of values has scattering in proportion to the density of states, which in doped crystals missed measurements by more, nearly always falling short, and sometimes had the wrong sign.", "The highest power factor is sought among the dopings of 10¹⁷ to 10²¹ per cm³ that give the coefficient the carriers' own sign, and leave the Fermi level within 0.5 eV of the gap.", "Doping only moves the Fermi level in the static crystal's bands, which is crude at 10²¹ per cm³. Phonon drag and polarons are left out, and whether the crystal can be so doped or so heated isn't calculated.", "The remaining notes are on the crystal's structure and ground state.", "In a wide-gap oxide of Ti, V, Nb, Ta, Mo or W, the gap in r²SCAN is typically 0 to 15% below the measured edge of absorption, by our tests."], "caution": "Some of these results are doubtful; see the notes after them.", "structure": {"cell": {"a": 5.161, "c": 10.01}, "sites": [["Ca", "2b", 0, 0, 0], ["Ti", "2c", "1/3", "2/3", 0.25], ["Te", "2d", "2/3", "1/3", 0.25], ["O", "12i", 0.0062, 0.3759, 0.6434]], "relaxed_in": "r²SCAN", "starting_structure": "a calculated one from the Alexandria database"}, "values": {"net_doping_per_cm3": [1e+18, 1e+19, 1e+20, 1e+21], "seebeck_coefficient_microvolt_per_K": {"300 K": [-573, -376, -192, -48], "600 K": [-660, -462, -266, -86], "900 K": [-700, -502, -304, -112]}, "seebeck_coefficient_with_scattering_by_density_of_states_microvolt_per_K": {"300 K": [-513, -317, -138, -31], "600 K": [-610, -412, -220, -56], "900 K": [-658, -459, -263, -78]}, "seebeck_coefficient_by_axis_microvolt_per_K": {"a": {"300 K": [-575, -378, -194, -48], "600 K": [-662, -463, -268, -86], "900 K": [-701, -503, -305, -113]}, "c": {"300 K": [null, null, null, null], "600 K": [null, null, null, null], "900 K": [null, null, null, null]}}, "conductivity_over_relaxation_time_1e18_per_ohm_m_s": {"300 K": [0.022, 0.21, 2.1, 17], "600 K": [0.019, 0.19, 1.9, 16], "900 K": [0.016, 0.16, 1.6, 13]}, "conductivity_over_relaxation_time_by_axis_1e18_per_ohm_m_s": {"a": {"300 K": [0.031, 0.31, 3.0, 26], "600 K": [0.028, 0.28, 2.7, 23], "900 K": [0.024, 0.24, 2.3, 19]}, "c": {"300 K": [null, null, null, null], "600 K": [null, null, null, null], "900 K": [null, null, null, null]}}, "fermi_level_above_the_conduction_band_bottom_eV": {"300 K": [-0.11, -0.04, 0.03, 0.17], "600 K": [-0.27, -0.15, -0.03, 0.16], "900 K": [-0.46, -0.28, -0.1, 0.13]}, "conductivity_mass_in_electron_masses": {"300 K": [1.3, 1.3, 1.3, 1.6], "600 K": [1.5, 1.5, 1.5, 1.8], "900 K": [1.7, 1.7, 1.8, 2.2]}, "seebeck_mass_in_electron_masses": {"300 K": [1.9, 1.9, 1.9, 1.6], "600 K": [1.8, 1.8, 1.8, 1.5], "900 K": [1.7, 1.6, 1.6, 1.4]}, "highest_power_factor_over_relaxation_time_1e10_W_per_m_K2_s": {"300 K": 8.5, "600 K": 17, "900 K": 21}, "doping_at_that_power_factor_per_cm3": {"300 K": 2e+20, "600 K": 3e+20, "900 K": 4e+20}, "seebeck_coefficient_at_that_power_factor_microvolt_per_K": {"300 K": -136, "600 K": -170, "900 K": -181}, "gap_of_these_bands_eV": 3.18}, "ground_state": {"method": "r²SCAN", "program": "dft", "energy_above_hull_meV_per_atom": 0, "magnetic_order": "none"}, "notes_on_the_results": {"notes": ["The bands have a gap of 3.18 eV, against a gap of 3.18 eV without spin–orbit coupling.", "Within 0.3 eV of their bottom, the conduction bands have minima at Γ (one valley) and at A (one valley, 0.05 eV higher). Valleys with a barrier of under 15 meV between them count as one. Where two bands cross, the interpolation can make the crossing look like a valley.", "The sums count the calculated bands' states within 1.2 eV of the band edges, with BoltzTraP2's limit on the Fermi function's argument (fd._FD_XMAX) set to 60. For the second set, our script finds the mean squared velocity at each energy in bins of 0.005 meV, on up to eight randomly shifted k-meshes.", "BoltzTraP2 interpolated the bands from 205 k-points that symmetry leaves distinct, and misses further points near the edges by about 2 meV. The crystal's lattice planes lie up to 10.0 Å apart, so each k-point near a band edge was put on a line of 16 across the zone, at right angles to those planes. As a check, the sums were repeated with lines of half as many, and with a Fourier series that is smoother from one line to the next, each time with other random shifts. That changes the given tables of Seebeck coefficients and conductivities by 4% or less, with a coefficient's size taken as at least 86 μV/K and at most 500. Any that it changes by over 5%, or doesn't give, is null, as is an axis's coefficient wherever its conductivity is. So is any mass or power factor that rests on one, or itself changes by over 10%, or whose best doping isn't settled.", "The values without an axis are for grains of all orientations side by side. It can conduct under 5% as well along c as it does at best, so the coefficient there is of little use."]}, "run_times": {"this_property": ["r²SCAN+SOC single point with band energies, 2 runs (18 atoms, 48 k-points): 17 s (bands at 67 k-points) and 23 s (bands at 28 k-points) on 16 vCPUs.", "r²SCAN+SOC single point with band energies (18 atoms, 48 k-points, bands at 156 k-points): 2.8 min on 16 vCPUs (Intel Xeon).", "BoltzTraP2, band interpolation and Boltzmann transport, 3 runs (18 atoms, 22 bands): from 49 s (105 irreducible k-points) to 55 s (205 irreducible k-points) on 4 vCPUs (AMD EPYC), summing to 2.6 min.", "BoltzTraP2, band interpolation and search for valleys (18 atoms, 22 bands, 55 irreducible k-points): 2 s on 4 vCPUs (Intel Xeon).", "Together these used 66 vCPU-minutes."]}}